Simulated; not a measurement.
{"formula": "NdCoSi3", "space_group": "I4mm", "property": "surface energy and work function", "of": {"face": "(1 0 1)", "terminations": ["half a plane of Nd, with Si at 0.92 Å beneath it as cut", "half a plane of Nd, with Si at 0.97 Å beneath it as cut"]}, "method": {"name": "r²SCAN on a slab", "program": "our DFT code", "known_error": "In our r²SCAN tests, work functions were 0.2 eV too low on average and up to 0.7 (37 faces of 16 crystals), and five elements' mean surface energies within 21% of measurement; compounds' are untested."}, "notes": ["The slab has no spin, so any moment that Co would take up at the face is left out.", "The surface stress is rough: in our test on one face of a metal, it went from 0.8 to 1.9 N/m with the mesh and the thickness.", "The cut leaves half of one plane on each side, and a face that ends in a whole plane can have very different values.", "The cut breaks 28.0 Nd–Si (3.00 to 3.20 Å), 11.7 Nd–Co (3.28 Å), 4.7 Co–Si (2.27 Å) and 4.7 Si–Si (2.60 Å) bonds per nm², for the two new faces together.", "The slab's two sides differ, so its energy and stress are their means, and any pair of numbers is in the order of the terminations.", "The slab is bare and stoichiometric. A learned potential (PET-OMat) chose its cut and starting positions, from which r²SCAN relaxed it, with its middle held. A reconstruction may have been missed, and no other thickness was tried.", "The remaining notes are on the crystal's structure and ground state.", "Nd is calculated as trivalent, with its 4f electrons held in the core, so their moment and levels are left out. Its PAW file is pslibrary's, regenerated with an added f projector that was set by agreement with VASP."], "values": {"mean_surface_energy_J_per_m2": 1.46, "work_function_eV": [2.98, 2.85], "mean_tensile_surface_stress_averaged_over_directions_N_per_m": 2.0, "outer_atoms_move_out_from_slab_middle_A": [{"Nd": -0.19}, {"Nd": -0.3}]}, "structure": {"cell": {"a": 4.117, "c": 9.574}, "sites": [["Nd", "2a", 0, 0, 0], ["Co", "2a", 0, 0, 0.3427], ["Si", "2a", 0, 0, 0.5776], ["Si", "4b", 0, 0.5, 0.2436]], "relaxed_in": "r²SCAN", "starting_structure": "a calculated one from the Materials Project", "slab": {"atoms": 40, "thickness_A": 15.1, "surface_cell": {"a": 5.6, "b": 8.08, "gamma": 108.6}}}, "ground_state": {"method": "r²SCAN", "program": "our DFT code", "energy_above_hull_meV_per_atom": 0, "magnetic_order_without_4f_moments": "none"}, "notes_on_the_results": {"notes": ["Another cut of this face gives 1.49 J/m², as the mean of its two sides."]}, "run_times": {"this_property": ["The learned potential PET-OMat, first guess at the structure, which DFT may not use (5 atoms): 6 s on 4 vCPUs (Intel Xeon).", "The learned potential PET-OMat, screening and relaxations of candidate slabs, 3 runs (at most 112 atoms): from 39 s (1 face) to 3.2 min (12 faces) on 16 vCPUs (AMD EPYC), summing to 4.6 min.", "Our DFT code, r²SCAN relaxation in a fixed cell, 4 runs (cell with vacuum): from 13 s (15 atoms, 81 k-points, 5 steps) to 85 s (40 atoms, 35 k-points, 5 steps) on 16 vCPUs (AMD EPYC), summing to 3.0 min.", "Our DFT code, r²SCAN single point, 5 runs: from 32 s (5 atoms, 2,688 k-points) to 97 s (40 atoms, 70 k-points, cell with vacuum) on 16 vCPUs (AMD EPYC), summing to 4.5 min.", "Our DFT code, r²SCAN single point, 3 runs: from 23 s (5 atoms, 14×14×14 k-mesh) to 82 s (5 atoms, 3,528 k-points) on 4 vCPUs (AMD EPYC), summing to 2.6 min.", "Together these used 3.4 vCPU-hours.", "These runs were for 4 cuts of its faces together."]}}